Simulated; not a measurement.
{"formula": "NaAg2Bi3S6", "space_group": "C2/m", "property": "electric field gradients and quadrupole couplings", "method": {"name": "r²SCAN", "program": "dft", "known_error": "In our tests on 74 crystals, 83 quadrupole couplings of various elements lay typically 10% from the measured ones, and within 25% four times in five, though small ones can be far off."}, "notes": ["The gradients are for atoms at rest. Vzz is the tensor's principal value of largest size. A coupling is the size of eQVzz/h, for the isotope's tabulated quadrupole moment Q (Stone, IAEA, INDC(NDS)-0833, 2021, and for Bi arXiv:2503.19488). A site's number counts its element's sites in the structure's order. The gradients are calculated with harder PAW data than usual, which can change the gradients at elements other than Bi by about a tenth.", "Spin–orbit coupling is left out, which can move the gradients at and beside Bi. In our tests it moved some heavy elements' by next to nothing, and Bi's in Bi₂Se₃ by over half.", "The remaining notes are on the crystal's structure and ground state.", "r²SCAN puts Cu's and Ag's filled d levels too high, so such a compound's gap is typically 0.6 to 1.1 eV too narrow, and can close.", "With spin–orbit coupling a gap in r²SCAN is usually too narrow, so it needn't be nearer the real one than the gap without."], "caution": "Some of these results are doubtful; see the notes after them.", "values": {"sites": {"Na": {"Vzz_1e21_V_per_m2": 0.1, "asymmetry": 0.03, "isotope": "23Na", "quadrupole_coupling_size_MHz": 0.252, "highest_NQR_line_MHz": 0.126}, "Ag": {"Vzz_1e21_V_per_m2": -0.65, "asymmetry": 0.65}, "Bi1": {"Vzz_1e21_V_per_m2": 3.79, "asymmetry": 0.91, "Vzz_axis": "at 48° to its shortest bond (to S)", "isotope": "209Bi", "quadrupole_coupling_size_MHz": 38.7, "highest_NQR_line_MHz": 6.0}, "Bi2": {"Vzz_1e21_V_per_m2": 3.44, "asymmetry": 0.33, "Vzz_axis": "at 45° to its shortest bond (to S)", "isotope": "209Bi", "quadrupole_coupling_size_MHz": 35.1, "highest_NQR_line_MHz": 5.8}, "S1": {"Vzz_1e21_V_per_m2": -1.85, "asymmetry": 0.22, "isotope": "33S", "quadrupole_coupling_size_MHz": 3.1, "highest_NQR_line_MHz": 1.56}, "S2": {"Vzz_1e21_V_per_m2": -0.23, "asymmetry": 0.8, "isotope": "33S", "quadrupole_coupling_size_MHz": 0.379, "highest_NQR_line_MHz": 0.209}, "S3": {"Vzz_1e21_V_per_m2": 2.26, "asymmetry": 0.33, "isotope": "33S", "quadrupole_coupling_size_MHz": 3.79, "highest_NQR_line_MHz": 1.93}}}, "structure": {"cell": {"a": 17.39, "b": 4.029, "c": 7.986, "beta": 102.53}, "sites": [["Na", "2a", 0, 0, 0], ["Ag", "4i", 0.3352, 0, 0.6709], ["Bi", "2c", 0, 0, 0.5], ["Bi", "4i", 0.3323, 0, 0.1701], ["S", "4i", 0.1685, 0, 0.0856], ["S", "4i", 0.1688, 0, 0.5803], ["S", "4i", 0.4987, 0, 0.7455]], "relaxed_in": "r²SCAN", "starting_structure": "a calculated one from the Alexandria database"}, "ground_state": {"method": "r²SCAN", "program": "dft", "energy_above_hull_meV_per_atom": 11, "magnetic_order": "none"}, "notes_on_the_results": {"notes": ["By Löwdin's projections, Bi1's p orbital along the axis of Vzz holds 0.70 electrons, and the two across it 0.72 each on average; Bi2's p orbital along the axis of Vzz holds 0.71 electrons, and the two across it 0.73 each on average. These counts move charge from anions to cations, so they compare only between sites with like neighbours, and to about 0.03 electron. In our tests an imbalance of under 0.2 electron followed the gradient poorly.", "Where the asymmetry is near 1, Vzz's sign and axis say little."]}, "run_times": {"this_property": ["r²SCAN single point with electric field gradients (12 atoms, 162 k-points, 800 eV cutoff): 93 s on 4 vCPUs (Intel Xeon).", "r²SCAN single point (12 atoms, 162 k-points): 44 s on 4 vCPUs (Intel Xeon).", "Together these used 9.1 vCPU-minutes."]}}